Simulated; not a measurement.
{"formula": "TcOF3", "space_group": "P2_12_12_1", "property": "relaxed structure and formation energy", "method": {"name": "r²SCAN", "program": "dft", "known_error": "On oxides and halides in our tests, it missed measured formation enthalpies by 0.07 eV per atom and volumes by 1% on average. Its competing phases and elements may have used any of our builds. Put on one zero, their energies agreed within 0.13 meV per atom in nine of ten, but about one magnetic run in fifty ended in another state."}, "notes": ["A learned potential took the relaxation's first steps, and DFT finished it. No distortion of lower symmetry was looked for, except any that an order of spins or orbitals brings, so the crystal may be unstable against one.", "The hull is built from a list of measured and predicted phases of these elements, in the same method. Most of those were relaxed by a learned potential and then loosely by DFT, which in a few left the potential's cell as it was.", "In our tests the cohesive energies of 22 transition metals missed by 0.4 eV per atom on average, and a compound carries its elements' errors in proportion.", "The density takes Tc's mass number as 98.", "A label such as F1 counts that element's sites, in the structure's order.", "The formation energy is relative to hcp Tc, O₂ molecules and F₂ molecules.", "Our list of phases has no other structure of this formula, so none was compared.", "Technetium has no stable isotope, so this crystal is radioactive.", "Its gap is called direct or indirect in the zone of the magnetic cell, which is twice as large as the crystal's primitive cell and folds its bands.", "r²SCAN can choose the wrong magnetic order, or give one to a crystal that really has none."], "caution": "Some of these results are doubtful; see the notes after them.", "values": {"formation_energy_eV_per_atom": -2.13, "energy_above_hull_meV_per_atom": 10, "cohesive_energy_eV_per_atom": 4.48, "band_gap_eV": 0.51, "gap_is_direct": false, "least_direct_gap_eV": 0.56, "density_g_per_cm3": 4.66, "volume_Å3_per_atom": 12.18, "magnetic_order": "antiferromagnetic", "kind_of_order_is_decided_in_this_method": true, "net_moment_μB_per_formula_unit": 0.0, "dimensions_of_bonding": 3, "is_polar": false, "nearest_neighbours_Å": {"Tc–O": 1.81, "Tc–F": 1.84}, "neighbours": {"Tc": "2 O at 1.81 and 1.84 Å and 4 F at 1.84 to 2.05 Å [TcO₂F₄ octahedron, uneven bonds, angles 82 to 97°]", "O": "2 Tc at 1.81 and 1.84 Å (174° apart)", "F1": "1 Tc at 1.84 Å", "F2": "2 Tc at 2.03 and 2.05 Å (139° apart)", "F3": "1 Tc at 1.85 Å"}, "shortest_distances_of_other_pairs_Å": {"Tc–Tc": 3.65}, "lowest_mixture_of_other_formulas": [{"formula": "TcOF4", "space_group": "C2/c", "share_of_atoms": 0.48, "formation_energy_eV_per_atom": -2.143, "structure_is_by_analogy": true}, {"formula": "Tc2O3F3", "space_group": "R-3", "share_of_atoms": 0.32, "formation_energy_eV_per_atom": -1.988, "structure_is_by_analogy": true}, {"formula": "TcF4", "space_group": "Fdd2", "share_of_atoms": 0.2, "formation_energy_eV_per_atom": -2.376, "structure_is_from": "our own calculations"}], "energy_above_that_mixture_meV_per_atom": 10}, "structure": {"cell": {"a": 4.946, "b": 5.453, "c": 9.032}, "sites": [["Tc", "4a", 0.1468, 0.1244, 0.1427], ["O", "4a", 0.0111, 0.3861, 0.2469], ["F", "4a", 0.0307, 0.8796, 0.7445], ["F", "4a", 0.177, 0.6385, 0.4981], ["F", "4a", 0.2154, 0.1057, 0.5121]], "relaxed_in": "r²SCAN", "before_relaxation": {"source": "a guess, made by putting other elements into another crystal's structure, and relaxing or resizing it with learned potentials", "space_group": "P2_12_12_1", "cell": {"a": 5.04, "b": 5.32, "c": 9.133}, "sites": [["Tc", "4a", 0.1447, 0.1241, 0.1427], ["O", "4a", 0.0149, 0.3838, 0.2447], ["F", "4a", 0.0377, 0.8842, 0.7436], ["F", "4a", 0.1684, 0.6438, 0.4966], ["F", "4a", 0.2337, 0.1218, 0.5167]]}}, "notes_on_the_results": {"notes": ["Through its 2 O and 4 F, Tc shares corners with 4 Tc (Tc–O/F–Tc 139 to 174°).", "In its magnetic order, a distortion strains the crystal by up to 0.3% and shifts atoms by up to 0.03 Å, which is averaged out in the structure that is given. Before that averaging, half of Tc has 2 O at 1.83 and 1.87 Å and half has 2 O at 1.80 and 1.81 Å.", "Without a U, the gap in r²SCAN of a compound with moments on an open d shell can be several times too narrow."]}, "run_times": {"relaxation_and_ground_state": ["The learned potential PET-MAD, first guess at the structure, which DFT may not use (20 atoms): 13 s on 4 vCPUs (AMD EPYC).", "r²SCAN single point, 5 runs (20 atoms): from 37 s (120 k-points, light settings) to 59 s (48 k-points, spin-polarised) on 4 vCPUs (Intel Xeon), summing to 3.8 min.", "r²SCAN single point, 22 runs (spin-polarised): from 14 s (20 atoms, 120 k-points, light settings) to 70 s (20 atoms, 360 k-points) on 16 vCPUs (Intel Xeon), summing to 14 min.", "r²SCAN relaxation, 8 runs (spin-polarised): from 56 s (20 atoms, 150 k-points, 7 steps) to 2.7 min (20 atoms, 360 k-points, 6 steps) on 16 vCPUs (Intel Xeon), summing to 13 min.", "r²SCAN single point with band energies, 2 runs (40 atoms, 80 k-points, spin-polarised): 35 s (bands at 25 k-points) and 3.8 min (bands at 109 k-points) on 16 vCPUs.", "Together these used 8.8 vCPU-hours."]}}